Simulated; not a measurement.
{"formula": "CaYGa3", "space_group": "Cmcm", "property": "orbital make-up of the electronic states", "method": {"name": "r²SCAN, with Löwdin's projections of the states", "program": "our DFT code", "known_error": "In our tests on 61 crystals, our DFT code and VASP agreed within 0.05 eV on a centre and 1 point on a share nine times in ten, but another choice of orbitals often changes a share by 10 to 60% of itself, and typically moves a centre by 0.1 eV, or by 0.3 for an early metal's d and 0.7 for a metal's p."}, "notes": ["Our DFT code projects the states on free atoms' orbitals, made orthogonal by Löwdin's method, and our own script averages over energy, so counts and shares are approximate.", "A shell's centre is the mean energy of the middle 80% of its filled states, over all its element's atoms, and its marks are the means around their 10% and 90% points. Its count includes its share of the bonds, so a formally empty shell has one too.", "Energies are from the Fermi level, and states are counted down to −17 eV. A shell may have gaps between its marks, so its centre is a mean and needn't be a level. Weight in a distant band can pull a mark far out, and the centre too.", "Densities of states are of both spins, and are converged to about 5%, except beside narrow peaks and in dips. Those at the Fermi level are averaged over about 0.1 eV, so beside a steep edge they take in its tail.", "The rest of the states lies in shells that aren't named, such as most elements' outer s, or in no orbital, as between the atoms. Most metals' empty p shells aren't projected on, so their neighbours' counts and shares take in part of that weight.", "The empty d shell of Ca is projected on for the shares, and not for the counts.", "The d shells of Ca and Y are wide enough to take in part of the neighbours' states, so their weight in the filled states and at the Fermi level can be too high."], "caution": "The crystal's structure or ground state is in some doubt; see the notes after the results.", "structure": {"cell": {"a": 4.381, "b": 25.484, "c": 4.166}, "sites": [["Ca", "4c", 0, 0.0733, 0.25], ["Y", "4c", 0, 0.7976, 0.25], ["Ga", "4c", 0, 0.3798, 0.25], ["Ga", "4c", 0, 0.4757, 0.25], ["Ga", "4c", 0, 0.6771, 0.25]], "relaxed_in": "r²SCAN", "starting_structure": "a calculated one from the Alexandria database"}, "values": {"filled_shells": {"Y 4d": {"electrons_per_atom": 1.9, "centre_eV": -1.66, "lower_mark_eV": -5.8, "upper_mark_eV": -0.2}, "Ga 4s": {"electrons_per_atom": 1.1, "centre_eV": -6.55, "lower_mark_eV": -8.8, "upper_mark_eV": -3.0}, "Ga 4p": {"electrons_per_atom": 2.6, "centre_eV": -2.16, "lower_mark_eV": -6.5, "upper_mark_eV": -0.4}}, "states_at_the_fermi_level_per_eV_per_atom": 0.57, "mean_states_per_eV_per_atom_in_ranges_from_the_fermi_level": {"−1.5 to 0 eV": 0.66, "−0.3 to 0 eV": 0.65, "0 to 0.3 eV": 0.56, "0 to 1.5 eV": 0.41}, "shares_at_the_fermi_level_percent": {"Ga 4p": 47, "Y 4d": 34, "Ca 3d": 15, "Ga 4s": 2, "the rest": 3}, "states_at_the_fermi_level_per_eV_per_atom_of_its_element": {"Ca 3d": 0.42, "Y 4d": 0.96, "Ga 4s": 0.015, "Ga 4p": 0.44}}, "ground_state": {"method": "r²SCAN", "program": "our DFT code", "energy_above_hull_meV_per_atom": 44, "magnetic_order": "none"}, "notes_on_the_results": {"notes": ["Within 1.5 eV of the Fermi level the density of states, per eV and atom and averaged over about 0.1 eV, is highest (0.75) at −0.70 eV. It stays above half of that from −1.88 to +0.42 eV, which reaches beyond those 1.5 eV. Within 1.5 eV of the Fermi level it is lowest (0.31) at +0.85 eV.", "The remaining notes are on the crystal's structure and ground state.", "Another structure of this formula, one from Alexandria in space group Cmcm too but with its atoms arranged differently, lies 42 meV per atom below the crystal."]}, "run_times": {"this_property": ["Our DFT code, r²SCAN single point with density of states, 2 runs (10 atoms, 576 k-points, 3,600-point k-mesh for the density of states): 1.7 to 1.8 min each on 16 vCPUs (Intel Xeon).", "Of these, the runs added for the analysis of the shells (methods run: r²SCAN) used 27 vCPU-minutes.", "Of these, the runs added for the analysis of the Fermi level (methods run: r²SCAN) used 28 vCPU-minutes.", "A calculation may also rest on runs that weren't added for it."]}}